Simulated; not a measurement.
{"formula": "GeO2", "space_group": "P3_121", "property": "a dopant's or impurity's charge states, levels and formation energy", "of": {"defect": "Br on O's site"}, "series": ["Guests on O's site in GeO2 (P3_121)", "Br on O's site in different crystals"], "results": {"r²SCAN": {"method": {"name": "r²SCAN supercell at one k-point, searched from several starting structures in PBEsol, corrected for its size, and set against HSE06's band edges, with the energies of the states that are stable or nearly so from a larger supercell of 162 atoms", "program": "VASP 6.6.1 for the supercells and the alignment of the band edges, and our DFT code for the host's permittivities, gap in HSE06 and competing phases, with our own scripts for the search, the relaxations and the size correction", "known_error": "As it's run here, 16 levels of single donors were 0.12 eV from measured ones on average, or 39% of their mean depth. It gave no value for 4 more, which may be the harder ones. The tests of the method as it's run here weren't blind: the calculation, and our rules for which values count, were refined after results on those cases had been seen, though nothing was fitted to them. With earlier builds and no larger supercell, a blind test missed our pass mark on 20 donors, whose depths were 0.15 eV from measured ones on average (75% of the mean depth). Formation energies were checked only for 8 interstitial 3d metals in Si, and were 0.43 eV (16%) from measured ones on average, and mostly too low.", "formation_energies": "They are VASP's, all lowered by 0.06 eV, which is our DFT code's difference from it on single points at a charge of +1, each with its own elements. That is because VASP's PAW files here are lighter. At a charge of +3 the shifted energy still lies about 0.18 eV below our DFT code's."}, "values": {"host_band_gap_in_HSE06_eV": 5.49, "stable_charges": null, "transition_levels": [{"charges": "+3/+1", "above_valence_band_eV": 0.69, "below_conduction_band_eV": 4.8}, {"charges": "+1/0", "above_valence_band_eV": null, "below_conduction_band_eV": null}, {"charges": "0/-1", "above_valence_band_eV": null, "below_conduction_band_eV": null}], "formation_energy_with_fermi_level_at_valence_band_top_eV": {"+3": -3.11, "+2": -2.38, "+1": -1.73, "0": null, "-1": 7.58}, "formation_energy_with_fermi_level_in_mid_gap_eV": 1.01, "growth_for_these_energies": {"favours_the_defect": "most", "chemical_potentials_from_elements_at_0_K_eV": {"Br": -1.08, "O": -2.64}, "in_equilibrium_with": ["Br₂ gas at 1000 K and 1 bar", "elemental Ge"]}, "unpaired_electrons": {"+3": 0, "+1": 0, "0": 1, "-1": 0}}, "bader_charges": {"method": "Bader's partition of r²SCAN's density in our DFT code, on VASP's structures and spins, in units of e. They are usually much smaller than formal charges.", "by_the_cell's_charge": {"+3": {"guest": 0.45, "atom_that_it_replaces": -1.27, "nearest_neighbours": [{"element": "O", "count": 2, "mean_charge": -1.14, "in_the_perfect_crystal": -1.27}]}, "+1": {"guest": -0.42, "atom_that_it_replaces": -1.27, "nearest_neighbours": [{"element": "Ge", "count": 1, "mean_charge": 2.33, "in_the_perfect_crystal": 2.53}]}, "−1": {"guest": -0.4, "atom_that_it_replaces": -1.27, "nearest_neighbours": [{"element": "Ge", "count": 1, "mean_charge": 2.3, "in_the_perfect_crystal": 2.53}]}}}, "second_code": {"method": "Our DFT code repeated the stable states in r²SCAN as single points on VASP's structures and spins, with its own PAW files and its own energies of the elements. It then searched each for a lower electronic state, with the spin free and the atoms held. The structures, the band edges, any change in a larger supercell and any hydrogen-like estimate are taken from the first calculation, so those aren't checked. For a localised carrier only the closed shell at its structure was repeated, since its energy is taken from that.", "levels_above_valence_band": {"(+3/+1)": {"VASP_eV": 0.69, "dft_eV": 0.6, "difference_as_percent_of_the_gap": -1.6}}, "formation_energy_from_the_elements_in_mid_gap": {"VASP_eV": 2.63, "dft_eV": 2.57, "difference_as_percent": -2.3}, "search_by_charge": {"+3": "It found no state more than 0.05 eV lower.", "+1": "It found no state more than 0.05 eV lower.", "−1": "It found no state more than 0.05 eV lower."}}, "g0w0": {"method": "Our DFT code ran G₀W₀ from r²SCAN, without spin–orbit coupling, on the host's own cell, with a k-mesh of 3×3×3, and on the defect's closed shells, with the supercell's 72 sites and one k-point. A closed shell's quasiparticle gives the level with the atoms held, and our own code corrects that for the cell's size, taking its charge as a point. VASP's energy of the relaxation that follows is added where an electron leaves, and subtracted where one arrives. A level that takes several electrons at once is the mean of its steps. These levels weren't converged in the cell's size or checked against measurements, and a d or f level can depend strongly on the functional from which G₀W₀ starts.", "host's_gap_eV": 6.73, "levels": {"(+3/+1)": {"r²SCAN's_level_as_percent_of_HSE06's_gap": 13, "G₀W₀'s_level_above_its_valence_band_eV": 1.09, "as_percent_of_its_gap": 16, "steps": [{"from_charge": 3, "to_charge": 2, "G₀W₀'s_level_with_the_atoms_held_eV": 4.67, "change_in_a_larger_supercell_eV": -0.34}, {"from_charge": 1, "to_charge": 2, "G₀W₀'s_level_with_the_atoms_held_eV": 0.31, "r²SCAN's_relaxation_energy_eV": 0.51, "change_in_a_larger_supercell_eV": -0.13}]}}}}, "HSE06": {"method": {"name": "HSE06 supercell at one k-point, with the atoms relaxed from where r²SCAN left them after a search in PBEsol, and corrected for its size, with r²SCAN's changes of energy in a larger supercell of 162 atoms", "program": "Our DFT code, after the semilocal runs in VASP 6.6.1, with our own scripts for the search, the relaxations and the size correction", "known_error": "As it's run here, 19 levels of single donors were 0.10 eV from measured ones on average, or 32% of their mean depth. It gave no value for 1 more, which may be the harder ones. The tests of the method as it's run here weren't blind: the calculation, and our rules for which values count, were refined after results on those cases had been seen, though nothing was fitted to them. With an earlier build of VASP, no larger supercell and the atoms held, a blind test missed our pass mark on 20 donors, whose depths were 0.13 eV from measured ones on average (59% of the mean depth)."}, "values": {"host_band_gap_eV": 5.59, "stable_charges": [3, 1, -1], "further_charges_may_be_stable": true, "transition_levels": [{"charges": "+3/+1", "above_valence_band_eV": 0.69, "below_conduction_band_eV": 4.89}, {"charges": "+1/-1", "above_valence_band_eV": 4.8, "below_conduction_band_eV": 0.79}]}}, "DD-RSH-CAM": {"method": {"name": "DD-RSH-CAM supercell at one k-point, with the atoms relaxed from where r²SCAN left them after a search in PBEsol, and corrected for its size, with r²SCAN's changes of energy in a larger supercell of 162 atoms", "program": "Our DFT code, after the semilocal runs in VASP 6.6.1, with our own scripts for the search, the relaxations and the size correction", "known_error": "As it's run here, 20 levels of single donors were 0.15 eV from measured ones on average, or 50% of their mean depth, and mostly too deep. The tests of the method as it's run here weren't blind: the calculation, and our rules for which values count, were refined after results on those cases had been seen, though nothing was fitted to them. With an earlier build of VASP, no larger supercell and the atoms held, a blind test missed our pass mark on 17 donors, whose depths were 0.19 eV from measured ones on average (79% of the mean depth)."}, "values": {"host_band_gap_eV": 8.38, "stable_charges": [3, 1, -1], "further_charges_may_be_stable": true, "transition_levels": [{"charges": "+3/+1", "below_conduction_band_eV": 6.17}, {"charges": "+1/-1", "above_valence_band_eV": 6.65, "below_conduction_band_eV": 1.73}]}}}, "formation_energy_from_the_elements_in_mid_gap": {"about": "The guest comes from its element at 0 K, and any atom that it replaces returns to its own, so no compound limits their chemical potentials. The Fermi level is in the middle of HSE06's gap, and each method has its own lowest charge there. The elements have r²SCAN's structures and magnetic orders in each method, but for weak moments and moves worth under 0.05 eV, and any change that r²SCAN found in a larger supercell is added in each. Unless it's noted otherwise, the r²SCAN and rev-vdW-DF2 values are VASP's, shifted by our DFT code's difference from it on single points in r²SCAN. The HSE06 value comes from the same code and supercells as its levels, with no dispersion forces. The rev-vdW-DF2 value comes from single points in VASP on r²SCAN's structures and spins, at each charge within 0.5 eV of the lowest in r²SCAN. HSE06's and rev-vdW-DF2's formation energies haven't been checked against measurements.", "r²SCAN": {"program": "VASP, shifted towards our DFT code", "charge": 1, "energy_eV": 2.57}, "HSE06": {"program": "our DFT code", "charge": 1, "energy_eV": 2.66, "by_charge_with_fermi_level_at_valence_band_top_eV": {"+3": -1.52, "+1": -0.14, "−1": 9.46}}, "rev-vdW-DF2": {"program": "VASP, shifted towards our DFT code", "charge": 1, "energy_eV": 2.37}, "agreement": {"on_the_sign": "they agree", "spread_eV": 0.29, "spread_as_percent_of_the_mean_size": 11}}, "explaining_quantities": {"about": "These are for the first supercell, and the charges that came out stable, except those whose energy is only an estimate. Each functional relaxes from the last one's structure, and stops once it's predicted to gain under 8 meV more (16 in r²SCAN, after its first step), so distances may be a few hundredths of an Å off its own minimum, or still the last one's. One k-point can split bonds that should be equal, by as much as 6% for a soft centre in a narrow gap, and so a splitting of that size doesn't show a real distortion. A guest's move off its site may be false too. Orbitals are Kohn–Sham ones at the supercell's one k-point, which misses the band edges, and count from that functional's own valence-band top with no correction for the cell's charge, so they aren't transition levels. The nearest atoms needn't all be bonded.", "host_band_edges_on_r²SCAN's_structure_with_the_mean_potentials_aligned": {"r²SCAN": {"valence_band_top_eV": 0.0, "conduction_band_bottom_eV": 4.24}, "HSE06": {"valence_band_top_eV": -0.88, "conduction_band_bottom_eV": 4.61}}, "host_static_permittivity_in_r²SCAN_principal_values": [5.9, 5.9, 6.0], "r²SCAN": {"moments_and_shares": "within VASP's atomic spheres", "nearest_atoms_of_the_replaced_atom_Å": {"Ge": [1.76, 1.77]}, "by_charge": {"+3": {"is_settled": false, "nearest_atoms_Å": {"O": [2.16]}, "guest_off_its_site_Å": 1.54, "largest_move_of_a_host_atom_Å": 1.72, "the_cell's_moment_μB": 0, "highest_filled_orbital": {"eV": 1.13, "percent_on_the_guest": 64}, "lowest_empty_orbital": {"eV": 3.75, "percent_on_the_guest": 38}}, "+1": {"is_settled": false, "nearest_atoms_Å": {"Ge": [2.26, 2.93]}, "guest_off_its_site_Å": 0.48, "largest_move_of_a_host_atom_Å": 1.27, "the_cell's_moment_μB": 0, "highest_filled_orbital": {"eV": 0.71, "percent_on_the_guest": 56}, "lowest_empty_orbital": {"eV": 4.38, "percent_on_the_guest": 1}}, "0": {"is_settled": false, "nearest_atoms_Å": {"Ge": [2.24]}, "guest_off_its_site_Å": 0.5, "largest_move_of_a_host_atom_Å": 1.34, "percent_of_the_trapped_carrier_on_the_guest": 0}, "-1": {"is_settled": false, "nearest_atoms_Å": {"Ge": [2.22], "O": [2.84]}, "guest_off_its_site_Å": 0.41, "largest_move_of_a_host_atom_Å": 1.64, "the_cell's_moment_μB": 0, "highest_filled_orbital": {"eV": 2.23, "percent_on_the_guest": 1}, "lowest_empty_orbital": {"eV": 4.62, "percent_on_the_guest": 1}}}}, "HSE06": {"moments_and_shares": "Hirshfeld's and Voronoi's, in our DFT code", "nearest_atoms_of_the_replaced_atom_Å": {"Ge": [1.74, 1.74]}, "by_charge": {"+3": {"nearest_atoms_Å": {"O": [2.37]}, "guest_off_its_site_Å": 1.42, "largest_move_of_a_host_atom_Å": 1.55, "the_cell's_moment_μB": 0, "highest_filled_orbital": {"eV": 1.22, "percent_on_the_guest": 64}, "lowest_empty_orbital": {"eV": 5.15, "percent_on_the_guest": 37}}, "+1": {"nearest_atoms_Å": {"Ge": [2.23, 2.94]}, "guest_off_its_site_Å": 0.48, "largest_move_of_a_host_atom_Å": 1.29, "the_cell's_moment_μB": 0, "highest_filled_orbital": {"eV": 0.9, "percent_on_the_guest": 64}, "lowest_empty_orbital": {"eV": 5.93, "percent_on_the_guest": 1}}, "-1": {"nearest_atoms_Å": {"O": [2.77]}, "guest_off_its_site_Å": 0.54, "largest_move_of_a_host_atom_Å": 1.62, "the_cell's_moment_μB": 0, "highest_filled_orbital": {"eV": 2.64, "percent_on_the_guest": 2}, "lowest_empty_orbital": {"eV": 6.18, "percent_on_the_guest": 1}}}}, "DD-RSH-CAM": {"moments_and_shares": "Hirshfeld's and Voronoi's, in our DFT code", "nearest_atoms_of_the_replaced_atom_Å": {"Ge": [1.71, 1.72]}, "by_charge": {"+3": {"nearest_atoms_Å": {"O": [2.56]}, "guest_off_its_site_Å": 1.34, "largest_move_of_a_host_atom_Å": 1.6, "the_cell's_moment_μB": 0, "highest_filled_orbital": {"eV": 1.62, "percent_on_the_guest": 70}, "lowest_empty_orbital": {"eV": 7.9, "percent_on_the_guest": 37}}, "+1": {"nearest_atoms_Å": {"Ge": [2.23, 3.01]}, "guest_off_its_site_Å": 0.49, "largest_move_of_a_host_atom_Å": 1.36, "the_cell's_moment_μB": 0, "highest_filled_orbital": {"eV": 1.46, "percent_on_the_guest": 73}, "lowest_empty_orbital": {"eV": 8.77, "percent_on_the_guest": 1}}, "-1": {"nearest_atoms_Å": {"O": [2.76]}, "guest_off_its_site_Å": 0.55, "largest_move_of_a_host_atom_Å": 1.64, "the_cell's_moment_μB": 0, "highest_filled_orbital": {"eV": 3.35, "percent_on_the_guest": 2}, "lowest_empty_orbital": {"eV": 8.98, "percent_on_the_guest": 1}}}}}, "structure": {"host": {"relaxed_in": "r²SCAN", "relaxed_by": "our DFT code", "cell": {"a": 4.988, "c": 5.674}, "sites": [["Ge", "3a", 0.4511, 0, "1/3"], ["O", "6c", 0.093, 0.6968, 0.4232]], "starting_structure": "a measured one from the Crystallography Open Database"}, "defect_in_r²SCAN": {"supercell_vectors_Å": [[-4.988, -8.639, 0.0], [-9.975, 0.0, 0.0], [0.0, 0.0, -11.349]], "the_16_nearest_atoms_from_the_guest_by_charge_Å": {"+3, not settled": [["O", 1.34, 1.28, -0.82], ["O", -0.94, -1.48, 1.28], ["O", 1.75, 0.36, 2.4], ["O", 1.6, -2.39, 0.91], ["O", -1.16, 2.79, 0.48], ["Ge", -0.01, -3.05, 0.99], ["Ge", 2.2, 2.57, 0.11], ["Ge", 2.4, -1.26, 2.08], ["Ge", -2.65, -1.33, 1.85], ["Ge", 1.28, 2.05, -2.53], ["O", -0.43, 2.44, -2.58], ["O", -3.32, 1.29, -0.47], ["O", 2.16, -1.83, -2.27], ["Ge", -0.28, 3.27, 1.92], ["O", -0.41, 2.05, 3.18], ["Ge", 0.68, 0.79, 3.75]], "+1, not settled": [["Ge", 1.57, 1.47, -0.71], ["Ge", 0.49, -1.96, 2.12], ["O", -2.1, -1.79, -1.18], ["O", -0.31, -0.63, 2.93], ["O", -0.2, -0.42, -3.02], ["O", -0.12, -2.98, 0.85], ["O", 2.54, 1.66, 0.75], ["O", 0.57, 2.84, -1.18], ["O", -2.58, 1.73, 0.8], ["Ge", -1.88, -0.66, -2.53], ["Ge", -1.02, -3.09, -0.69], ["O", -2.49, 0.91, -2.02], ["O", 2.18, -1.59, 1.98], ["O", 2.53, 1.01, -2.11], ["O", -2.74, -1.25, 1.73], ["O", -0.2, 3.02, 1.72]], "0, not settled": [["Ge", 1.57, 1.47, -0.66], ["O", -0.08, -0.71, 2.89], ["O", -2.09, -1.81, -1.14], ["O", 0.0, -2.9, 0.86], ["O", -0.21, -0.42, -3.03], ["O", 0.56, 2.84, -1.1], ["Ge", 0.89, -2.07, 2.18], ["O", 2.56, 1.67, 0.78], ["O", -2.51, 1.73, 0.79], ["Ge", -1.87, -0.69, -2.49], ["O", 2.46, -1.21, 1.75], ["Ge", -0.96, -3.06, -0.6], ["O", -2.5, 0.89, -2.02], ["O", -2.58, -1.3, 1.74], ["O", 2.54, 1.01, -2.06], ["O", -0.16, 3.01, 1.77]], "-1, not settled": [["Ge", 1.49, 1.5, -0.67], ["O", -0.14, -2.76, 0.66], ["O", -0.1, -0.97, 2.85], ["O", 0.38, 2.81, -1.12], ["O", -0.34, -0.35, -3.07], ["O", -2.26, -1.76, -1.25], ["O", -2.52, 1.73, 0.63], ["O", 2.61, 1.7, 0.67], ["O", 2.32, -1.39, 1.69], ["Ge", 0.83, -2.39, 2.14], ["Ge", -2.0, -0.62, -2.57], ["Ge", -1.15, -3.04, -0.7], ["O", 2.4, 1.04, -2.14], ["O", -0.09, 3.01, 1.6], ["O", -2.66, -1.34, 1.71], ["O", 2.88, -1.54, -1.14]]}}}, "notes": {"on all the methods": ["Charges from +3 to −1 were calculated, in a supercell of 72 atoms whose images lie 10.0 Å apart. There, at one mean-value k-point, away from Γ, VASP relaxed 103 defect structures with PBEsol, and then, with r²SCAN, the best at each charge that the defect held. A relaxation stops, often at its first step in the second functional, once it is predicted to gain under 4 meV more in the first or 8 meV in the second (16 after its first step), and that gain is counted. One that runs out of steps may have up to 50 meV left. The size correction (after Kumagai and Oba) uses a static permittivity of 5.9 to 6.0 by axis. Of the structures in PBEsol, 40 began from random distortions, at charges of +3, +2, +1 and −1, and six of these came to no usable end. Where PBEsol left other forms near the best there, the lowest few were relaxed in r²SCAN too. Last, eleven in PBEsol began from the best structure of a nearby charge. That stage, with its finds carried to nearby charges, lowered the first supercell's own state by 0.20 eV at +1. Since the first supercell's size can decide between close structures, two more of them, at charges of +3 and −1, were relaxed in r²SCAN in a larger one too. No clearly lower state came of that.", "Only the nearest neighbours are listed, so longer bonds may be left out.", "Every value leaves out spin–orbit coupling, which in r²SCAN hardly changes the host's gap.", "The host was relaxed with its symmetry kept. On a coarser k-mesh that both codes took, VASP's gap with the supercell's PAW files differs from our DFT code's in HSE06 by −0.032 eV (−0.6%), and in DD-RSH-CAM by −0.039 eV (−0.5%).", "DD-RSH-CAM's share of exact exchange comes from the electronic permittivity in r²SCAN, and wasn't made self-consistent. Fitted to the screening in the random-phase approximation on r²SCAN's bands, its inverse range is 1.37 Å⁻¹.", "The search can still miss a lower structure. In 91 settled defects of a random sample, twelve further random starting structures at each charge that they held lowered the least energy at some Fermi level by over 0.1 eV in 11, in r²SCAN's first supercell. The median of those falls was 0.4 eV (17% of the gap), and the largest 1.9 eV. Counting unstable charges too, 27 of 424 states fell by over 0.1 eV. This record's values include no such further random structures.", "At a charge of +1, the stage with random starts replaced the search's earlier state, for a gain of under 0.5 eV. That earlier state didn't go on to any larger supercell or hybrid, where it could be the lower. ", "To scale any error here, 0.1 eV is 1.8% of this crystal's gap in HSE06. The tests and other runs of ours that the methods' notes cite mostly used earlier builds of the programs."], "on r²SCAN": ["Aligned by the mean electrostatic potential, HSE06's valence-band top lies 0.88 eV below r²SCAN's, and its conduction-band bottom 0.37 eV above r²SCAN's, whose gap is 4.24 eV with the supercell's settings. Unless it is said below, a deep level stays put while those edges move, so its depth changes by that edge's shift.", "With r²SCAN, VASP also relaxed the states that are stable or nearly so in a larger supercell, of 162 atoms whose images lie 14.3 Å apart, and corrected them likewise. That changed their energies by +0.49 eV at +3, +0.16 eV at +2, +0.03 eV at +1, −0.12 eV at 0 with the electron trapped and −0.06 eV at −1. The results include those changes, while the structures and the relaxation that follows a capture are the first cell's. Any other charge takes the change of the nearest one that was repeated without a trapped carrier. Counting from the valence-band top, the first cell alone gave (+3/+1) at 0.92 eV; (+1/0) at 4.50 eV; (0/−1) unsettled at 4.90 eV. Not all of that is settled. A still larger cell might move (+3/+1) and (+1/0) by up to as much again, either way.", "The level (+3/+1) takes more than one electron at once, but there the charge +2 lies 0.03 eV higher, so near that a negative U isn't shown. The charges' crossing (+1/−1) lies 4.66 eV above the valence-band top.", "At a charge of +1, it has 1 Ge at 2.26 Å, where O had 2 Ge at 1.75 Å (of which 1 Ge is now 2.93 Å away), and lies 0.5 Å off the site, and one Ge atom has moved 1.3 Å away from the defect's site. At a charge of −1, it has 1 Ge at 2.22 Å, where O had 2 Ge at 1.75 Å (of which 1 Ge is now 3.31 Å away), and lies 0.4 Å off the site, and one Ge atom has moved 1.6 Å away from the defect's site. At a charge of 0 the defect has the localised electron. 39% of its orbital is on one Ge, with 41% in all on four O nearby. The Ge's 4 bonds to O, of 1.74 to 1.96 Å, lengthen by between 0.06 and 0.34 Å, and its bond to Br, of 2.93 Å, lengthens by 0.21 Å. At one O, the angle between its two bonds closes from 124° to 112°.", "The following capture's numbers are only for information, and aren't settled, since the energy of one of its two charges isn't. At a charge of 0 the defect can capture a hole from the valence-band top, which frees 4.35 eV. The atoms then move, by 6.6 amu^½ Å in mass-weighted distance, and give 1.81 eV to phonons, so the emission peaks at 2.54 eV. Of that relaxation, 0.31 eV is the correction for the cell's size, mostly for the ions' polarisation beyond it. The motion and its forces are only those within the cell. By the forces that set off that motion, the phonons' mean energy is 57 meV, and so the Huang–Rhys factor is 32. That makes the band 0.76 eV wide at half its height in the cold, and 0.85 eV at 300 K. The two states' parabolas cross 0.89 eV up, which is the classical barrier to capture without light. Any error in HSE06's gap passes into these energies.", "The search stops at a charge of +3, though the defect may have more electrons to lose. So a level may be missing, and the formation energy too high where the Fermi level is low. Runs beyond it were made, but some didn't settle or moved atoms too far out for this cell. At a charge of −1 the extra electrons spread widely from each of the search's usual starting structures that settled in PBEsol, whose conduction band lies too low. So four distorted starting structures were relaxed again at a k-point where that band lies 0.94 eV higher. The lowest structure that kept those electrons localised was relaxed in r²SCAN at the usual k-point, and kept them there too.", "At a charge of 0 the electron is loosely trapped. In our tests such ones came out up to 1.1 eV deeper than in HSE06, so that charge's energy and levels aren't settled.", "These numbers aren't settled, and are only for information. The charges that came out stable are +3, +1, 0 and −1. With the Fermi level at the valence-band top, the formation energy came out at 2.62 eV at a charge of 0. A localised carrier's energy is from an orbital of the distorted cell without it, and moves with its band edge from r²SCAN to HSE06. Counted from the valence-band top, the runs put the level (+1/0) at 4.35 eV and the level (0/−1) at 4.97 eV.", "Br₂ and O₂ are taken as no richer than at 1000 K and 1 bar, and all else is at 0 K. With the Fermi level less than 1.73 eV above the valence-band top its energy is below zero, so it would form until it had pushed the Fermi level back.", "The supercell's shape and volume were held, and the strain around this Br reaches its images, so the formation energies may be too high or too low.", "The size correction reaches 2.1 eV in the first supercell, so the energy at a charge of +3 is less sure. The level (+3/+1) lies inside r²SCAN's own valence band, and would leave the gap if it moved with that edge to HSE06's. By this method, the last hole at a charge of +3 is bound hardly more deeply, if at all, than one that traps itself in the perfect crystal, which gains 0.81 eV with its self-interaction avoided. So it may belong or pass to the host, and that charge may not be stable. HSE06 often makes so wide a gap too narrow, by a few tenths of an eV or, in the widest, by over 2 eV, so levels may lie further from one edge or both than is given, and one just inside the true gap may be missed. The edges' error also passes into the formation energies of charged states, and of those with a shallow or localised carrier.", "The chemical potentials rest on energies at 0 K in r²SCAN, by our DFT code, of the elements, the host and any competing phases, each relaxed within its symmetry and searched for lower magnetic states in small cells. Those phases were picked from lists of known and predicted crystals by earlier calculations and learned potentials' estimates, so one may have been missed. Unmeasured cells that seem to be only the host with a little of the guest weren't counted.", "Between the charges +1 and −1 this Br's Bader charge changes by only 0.02 e, so the carriers that make that difference probably lie mostly on the host's atoms."], "on HSE06": ["Our DFT code then relaxed the perfect cell and six of the defect's structures in HSE06, on the same lattice. The perfect cell's atoms moved by up to 0.06 Å, which gained 0.86 eV, and the defect's structures were given the same moves beforehand. The valence-band top and the gap of 5.58 eV are HSE06's by our DFT code for the crystal's own cell, whose atoms were relaxed likewise, but on a k-mesh and with its symmetry kept. That widened the gap by 0.10 eV.", "At each structure's end our DFT code searched for a lower electronic state, with the net spin free. The atoms were held in that search, so it can miss a state that is lower only once they have moved. For the states that count it found none more than 0.03 eV lower.", "With r²SCAN, VASP also relaxed the states that are stable or nearly so in a larger supercell, of 162 atoms whose images lie 14.3 Å apart, and corrected them likewise. That changed their energies by +0.49 eV at +3, +0.16 eV at +2, +0.03 eV at +1, −0.12 eV at 0 and −0.06 eV at −1. HSE06 wasn't run in that cell, and its energies at those charges are given the same changes. A still larger cell might move a level by up to as much again, either way. Any other charge takes the change of the nearest one that was repeated without a trapped carrier. Where its own electron is spread and not trapped, that state takes the change of the one without it.", "As the Fermi level rises through the gap, the defect's charge goes from +3 to +1, then −1. (+3/+1) lies 0.69 eV above the valence-band top and 4.89 eV below the conduction-band bottom. It takes more than one electron at once (negative U), and there the charge +2 lies 0.25 eV higher. (+1/−1) lies 4.80 eV above the valence-band top and 0.79 eV below the conduction-band bottom. It takes more than one electron at once (negative U), and there the charge 0 lies 0.12 eV higher.", "Counting from the valence-band top, the study from r²SCAN's energies, in HSE06's gap of 5.49 eV on r²SCAN's structure, has (+3/+1) at 0.69 eV; (+1/0) at 4.35 eV; (0/−1) unsettled at 4.97 eV. That study's energy at a charge of 0 isn't plain r²SCAN's, whose self-interaction tends to spread a carrier. The trapped electron's energy is taken from its orbital, as calculated in the same structure without that carrier. Not all of that study's levels are settled.", "At a charge of +1, it has 1 Ge at 2.23 Å, where O had 2 Ge at 1.72 Å (of which 1 Ge is now 2.94 Å away), and lies 0.5 Å off the site, and one Ge atom has moved 1.3 Å away from the defect's site.", "The defect's own relaxation in HSE06 gained 0.39 eV at +3, 0.11 eV at +2, 0.07 eV at +1, 0.04 eV at 0 and 0.13 eV at −1. With self-interaction taken out, the study in r²SCAN traps an electron 1.13 eV from the conduction-band bottom, at a charge of 0. Methods can differ by half an eV or more on such a carrier, even on one structure.", "The following capture's numbers are only for information, and aren't settled, since one of its two states isn't counted as stable. At a charge of +3 the defect can capture an electron from the conduction-band bottom, which frees 4.64 eV. Any error in HSE06's gap passes into these energies. So this capture's relaxation may include a step from one well to another, which one pair of parabolas doesn't describe, and no phonon energy, Huang–Rhys factor, barrier or width is given. This capture is at the level (+3/+2), 0.94 eV above the valence-band top and 4.64 eV below the conduction-band bottom. That isn't among the levels above, since the state at a charge of +2 misses being stable by 0.25 eV where it comes nearest. In that state, with one unpaired electron and 69% of the atoms' spin on one Br, it has 1 Ge at 2.38 Å and 2 O at 2.80 to 2.88 Å, where O had 2 Ge at 1.72 Å and 1 O at 2.86 Å (of which 1 Ge is now 3.11 Å away), and lies 0.5 Å off the site, and one Ge atom has moved 1.4 Å away from the defect's site.", "The search stops at a charge of +3, though the defect may have more electrons to lose. So a level may be missing where the Fermi level is low. Runs beyond it were made, but some didn't settle or moved atoms too far out for this cell. At a charge of −1 the extra electrons spread widely from each of the search's usual starting structures that settled in PBEsol, whose conduction band lies too low. So four distorted starting structures were relaxed again at a k-point where that band lies 0.94 eV higher. The lowest structure that kept those electrons localised was relaxed in r²SCAN at the usual k-point, and kept them there too.", "In the study in r²SCAN, the last hole at a charge of +3 is bound hardly more deeply, if at all, than one that traps itself in the perfect crystal, which gains 0.81 eV with its self-interaction avoided. So it may belong or pass to the host, and that charge may not be stable. HSE06 often makes so wide a gap too narrow, by a few tenths of an eV or, in the widest, by over 2 eV, so levels may lie further from one edge or both than is given, and one just inside the true gap may be missed."], "on DD-RSH-CAM": ["Our DFT code then relaxed the perfect cell and six of the defect's structures in DD-RSH-CAM, on the same lattice. The perfect cell's atoms moved by up to 0.12 Å, which gained 3.44 eV, and the defect's structures were given the same moves beforehand. The valence-band top and the gap of 8.38 eV are DD-RSH-CAM's by our DFT code for the crystal's own cell, whose atoms were relaxed likewise, but on a k-mesh and with its symmetry kept. That widened the gap by 0.43 eV. DD-RSH-CAM's share of exact exchange falls from 100% at short range to 34% at long range, which is the inverse of the crystal's electronic permittivity, and is half way between at 0.3 Å.", "At each structure's end our DFT code searched for a lower electronic state, with the net spin free. The atoms were held in that search, so it can miss a state that is lower only once they have moved. For the states that count it found none more than 0.03 eV lower.", "With r²SCAN, VASP also relaxed the states that are stable or nearly so in a larger supercell, of 162 atoms whose images lie 14.3 Å apart, and corrected them likewise. That changed their energies by +0.49 eV at +3, +0.16 eV at +2, +0.03 eV at +1, −0.12 eV at 0 and −0.06 eV at −1. DD-RSH-CAM wasn't run in that cell, and its energies at those charges are given the same changes. A still larger cell might move a level by up to as much again, either way. Any other charge takes the change of the nearest one that was repeated without a trapped carrier. Where its own electron is spread and not trapped, that state takes the change of the one without it.", "It takes more than one electron at once (negative U), and there the charge +2 lies 0.38 eV higher. (+1/−1) lies 6.65 eV above the valence-band top and 1.73 eV below the conduction-band bottom. It takes more than one electron at once (negative U), and there the charge 0 lies 0.18 eV higher.", "Counting from the valence-band top, the study from r²SCAN's energies, in HSE06's gap of 5.5 eV, has (+3/+1) at 0.69 eV; (+1/0) at 4.35 eV; (0/−1) unsettled at 4.97 eV. That puts (+3/+1) 4.80 eV and (+1/0) 1.13 eV below HSE06's conduction-band bottom. That study's energy at a charge of 0 isn't plain r²SCAN's, whose self-interaction tends to spread a carrier. The trapped electron's energy is taken from its orbital, as calculated in the same structure without that carrier. Not all of that study's levels are settled.", "At a charge of +1, it has 1 Ge at 2.23 Å, where O had 2 Ge at 1.70 Å (of which 1 Ge is now 3.01 Å away), and lies 0.5 Å off the site, and one Ge atom has moved 1.4 Å away from the defect's site. At a charge of −1, it has 1 Ge at 2.20 Å, where O had 2 Ge at 1.70 Å (of which 1 Ge is now 3.31 Å away), and lies 0.6 Å off the site, and one Ge atom has moved 1.6 Å away from the defect's site.", "The defect's own relaxation in DD-RSH-CAM gained 1.14 eV at +3, 0.42 eV at +2, 0.29 eV at +1, 0.14 eV at 0 and 0.30 eV at −1. With self-interaction taken out, the study in r²SCAN traps an electron 1.13 eV from the conduction-band bottom, at a charge of 0. Methods can differ by half an eV or more on such a carrier, even on one structure.", "The following capture's numbers are only for information, and aren't settled, since one of its two states isn't counted as stable. At a charge of +3 the defect can capture an electron from the conduction-band bottom, which frees 5.79 eV. Any error in DD-RSH-CAM's gap passes into these energies. So this capture's relaxation may include a step from one well to another, which one pair of parabolas doesn't describe, and no phonon energy, Huang–Rhys factor, barrier or width is given. This capture is at the level (+3/+2), 2.59 eV above the valence-band top and 5.79 eV below the conduction-band bottom. That isn't among the levels above, since the state at a charge of +2 misses being stable by 0.38 eV where it comes nearest. In that state, with one unpaired electron and 80% of the atoms' spin on one Br, it has 1 Ge at 2.40 Å and 1 O at 2.83 Å, where O had 2 Ge at 1.70 Å and 1 O at 2.82 Å (of which 1 Ge is now 3.16 Å away), and lies 0.5 Å off the site, and one Ge atom has moved 1.4 Å away from the defect's site.", "The search stops at a charge of +3, though the defect may have more electrons to lose. So a level may be missing where the Fermi level is low. Runs beyond it were made, but some didn't settle or moved atoms too far out for this cell. At a charge of −1 the extra electrons spread widely from each of the search's usual starting structures that settled in PBEsol, whose conduction band lies too low. So four distorted starting structures were relaxed again at a k-point where that band lies 0.94 eV higher. The lowest structure that kept those electrons localised was relaxed in r²SCAN at the usual k-point, and kept them there too.", "In the study in r²SCAN, the last hole at a charge of +3 is bound hardly more deeply, if at all, than one that traps itself in the perfect crystal, which gains 0.81 eV with its self-interaction avoided. So it may belong or pass to the host, and that charge may not be stable. In our tests on oxides of Zn, Cd or main-group metals, DD-RSH-CAM's gap was usually wider than the measured one, in nine of them by 0.7 eV on average. So this gap may be too wide, and levels may lie nearer one edge or both than is given."]}, "run_times": ["HSE06 single point, with a search for lower states, in our DFT code, 2 runs (72 atoms): 205 to 873 s each on 8 vCPUs (AMD EPYC, Intel Xeon).", "HSE06 relaxation, with a search for lower states, in our DFT code, 8 runs (72 atoms): 194 to 1,881 s each on 8 vCPUs (AMD EPYC, Intel Xeon).", "HSE06 band edges of the host in our DFT code (9 atoms): 13 s on 16 vCPUs (AMD EPYC).", "HSE06 relaxation of the host's own cell in our DFT code (9 atoms): 27 s on 8 vCPUs (AMD EPYC).", "HSE06 band edges of the host in our DFT code (9 atoms): 71 s on 8 vCPUs (Intel Xeon).", "DD-RSH-CAM single point, with a search for lower states, in our DFT code, 2 runs (72 atoms): 363 to 761 s each on 8 vCPUs (AMD EPYC).", "DD-RSH-CAM relaxation, with a search for lower states, in our DFT code, 8 runs (72 atoms): 320 to 10,683 s each on 8 vCPUs (AMD EPYC, Intel Xeon).", "DD-RSH-CAM band edges of the host in our DFT code (9 atoms): 24 s on 16 vCPUs (AMD EPYC).", "DD-RSH-CAM relaxation of the host's own cell in our DFT code (9 atoms): 123 s on 8 vCPUs (Intel Xeon).", "DD-RSH-CAM band edges of the host in our DFT code (9 atoms): 52 s on 8 vCPUs (Intel Xeon).", "HSE06 single point of a reference in our DFT code, 2 runs (2 to 4 atoms): 10 to 15 s each on 8 vCPUs (AMD EPYC).", "r²SCAN single point, with a search for lower states, in our DFT code, 5 runs (72 atoms): 39 to 76 s each on 8 vCPUs (AMD EPYC, Intel Xeon).", "r²SCAN single point of a reference in our DFT code, 2 runs (2 to 4 atoms): 4 to 9 s each on 8 vCPUs (AMD EPYC, Intel Xeon).", "G₀W₀ of the host in our DFT code (9 atoms): 6 s on 16 vCPUs (AMD EPYC).", "G₀W₀ of a doped supercell in our DFT code, 2 runs (72 atoms): 81 to 171 s each on 16 vCPUs (AMD EPYC, Intel Xeon)."]}